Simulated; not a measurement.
{"formula": "BaDy2PdO5", "space_group": "P4/mbm", "property": "electric field gradients and quadrupole couplings", "method": {"name": "r²SCAN", "program": "our DFT code", "known_error": "In our tests on 74 crystals, 83 quadrupole couplings of various elements lay typically 10% from the measured ones, and within 25% four times in five, though small ones can be far off."}, "notes": ["The gradients are for atoms at rest. Vzz is the tensor's principal value of largest size. A coupling is the size of eQVzz/h, for the isotope's tabulated quadrupole moment Q (Stone, IAEA, INDC(NDS)-0833, 2021). A site's number counts its element's sites in the structure's order.", "Any hyperfine field from the 4f moments of Dy is left out.", "The remaining notes are on the crystal's structure and ground state.", "Dy is calculated as trivalent, with its 4f electrons held in the core, so their moment and levels are left out. Its PAW file is pslibrary's, regenerated with an added f projector that was set by agreement with VASP.", "The gap in r²SCAN is usually too narrow, but the 4f levels that are left out, above all Pr's and Tb's, can really lie inside a wide gap, and make the real one narrower still."], "structure": {"cell": {"a": 6.512, "c": 5.855}, "sites": [["Ba", "2a", 0, 0, 0], ["Dy", "4h", 0.1731, 0.6731, 0.5], ["Pd", "2d", 0, 0.5, 0], ["O", "2b", 0, 0, 0.5], ["O", "8k", 0.3591, 0.8591, 0.259]], "relaxed_in": "r²SCAN", "starting_structure": "a measured one from the Crystallography Open Database"}, "values": {"sites": {"Ba": {"Vzz_1e21_V_per_m2": -8.39, "asymmetry": 0.0, "isotope": "137Ba", "quadrupole_coupling_size_MHz": 47.9, "highest_NQR_line_MHz": 23.9}, "Dy": {"Vzz_1e21_V_per_m2": null}, "Pd": {"Vzz_1e21_V_per_m2": null}, "O1": {"Vzz_1e21_V_per_m2": -1.11, "asymmetry": 0.0, "Vzz_axis": "along c", "isotope": "17O", "quadrupole_coupling_size_MHz": 0.687, "highest_NQR_line_MHz": 0.206}, "O2": {"Vzz_1e21_V_per_m2": 7.49, "asymmetry": 0.1, "Vzz_axis": "towards a neighbouring Pd", "isotope": "17O", "quadrupole_coupling_size_MHz": 4.63, "highest_NQR_line_MHz": 1.39}}}, "ground_state": {"method": "r²SCAN", "program": "our DFT code", "energy_above_hull_meV_per_atom": 0, "magnetic_order_without_4f_moments": "none"}, "notes_on_the_results": {"notes": ["In 10²¹ V/m², Vzz comes out as +10.7 (asymmetry 0.04) at Dy. That isn't given as a value, since the 4f electrons are frozen as a round shell, which leaves out their own gradient.", "In 10²¹ V/m², Vzz comes out as +4.95 (asymmetry 0.12) at Pd. That isn't given as a value, since it's what is left of large parts that cancel, on which our codes have disagreed.", "By Löwdin's projections, O1's p orbital along the axis of Vzz holds 1.70 electrons, and the two across it 1.66 each on average; O2's p orbital along the axis of Vzz holds 1.53 electrons, and the two across it 1.72 each on average. These counts move charge from anions to cations, so they compare only between sites with like neighbours, and to about 0.03 electron. In our tests an imbalance of under 0.2 electron followed the gradient poorly."]}, "run_times": {"this_property": ["Our DFT code, r²SCAN single point with electric field gradients (18 atoms, 144 k-points): 19 s on 4 vCPUs (AMD EPYC).", "Our DFT code, r²SCAN single point (18 atoms, 144 k-points): 22 s on 4 vCPUs (AMD EPYC).", "Together these used 2.7 vCPU-minutes."]}}